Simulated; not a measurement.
{"formula": "PdAuZnIn", "space_group": "F-43m", "property": "optical response and colour of a metal", "method": {"name": "r²SCAN", "program": "dft", "known_error": "In our tests on 21 metals, its reflectance near 633 nm missed the measured one by 4 percentage points in the median, but by 19 to 28 in copper, TiN and AuAl₂, and in an earlier test by 38 in VN."}, "notes": ["The spectrum is that of independent particles, without local fields or spin–orbit coupling. The free electrons' damping isn't calculated, but taken as 0.1 eV. The transitions between bands are smeared by 0.1 eV, and their lifetimes, which would smooth peaks and dips, are left out.", "A reflectance is a flat surface's at normal incidence, and the colour is that of its mirror reflection in daylight. They and ε are means over polarisations. The film is free-standing and has that mean ε, and the sunlight is AM1.5G. The sphere is far smaller than the wavelength, and a value for a range is a mean over photon energy. The dip is the lowest clear local minimum from 390 to 750 nm, and its place is only rough.", "r²SCAN puts the filled d bands of Au too high, so any transitions from them begin too low, in a true metal by some tenths of an eV.", "The lowest plasmon is taken as the first energy at which ε₁ rises through zero with an ε₂ under 2, or under 5 if that zero is sharp. The strongest peak of energy loss can lie far higher. Over 8 eV ε₁ often grazes zero, so the plasmon can be many eV wide, and another zero could have counted. Its energy hasn't been tested against measurement."], "values": {"unscreened_plasma_energy_of_free_electrons_eV": 8.49, "lowest_plasmon_eV": 11.14, "interband_onset_eV": null, "reflectance_percent": {"450 nm": 48, "550 nm": 44, "633 nm": 62, "650 nm": 76}, "permittivity_at_633_nm": {"ε1": -4.5, "ε2": 3.6}, "dip_in_reflectance": {"wavelength_nm": 590, "reflectance_percent": 41}, "interband_ε2": {"0.5 eV": 26, "0.75 eV": 5.9, "1 eV": 2.4, "1.25 eV": 1.2, "1.5 eV": 0.73, "2 eV": 3.6, "3 eV": 11, "5 eV": 5.3}, "plasmonic_quality_−ε1/ε2_at_633_nm": 1.3, "colour_CIELAB": {"L*": 73, "a*": 7, "b*": -2, "C*": 7}, "sunlight_absorbed_by_an_opaque_piece_percent": 24, "daylight_through_a_10_nm_film_percent": 45, "absorption_of_a_small_sphere_in_water_um2_per_um3": {"400 to 700 nm": 27, "700 to 1350 nm": 1.1}, "mean_interband_ε2_from_800_to_2500_nm": 4.7}, "structure": {"cell": {"a": 6.435}, "sites": [["Pd", "4a", 0, 0, 0], ["Au", "4b", 0.5, 0.5, 0.5], ["Zn", "4c", 0.25, 0.25, 0.25], ["In", "4d", 0.75, 0.75, 0.75]], "relaxed_in": "r²SCAN", "starting_structure": "a calculated one from the Alexandria database"}, "ground_state": {"method": "r²SCAN", "program": "dft", "energy_above_hull_meV_per_atom": 85, "magnetic_order": "none"}, "notes_on_the_results": {"notes": ["The mean ε₁ first rises through zero at 5.20 eV, but with an ε₂ of 5.8 that is too damped to count as a plasmon. The lowest zero that is sharp, or has little loss, is the plasmon at 11.14 eV.", "Up to 8 eV, the mean ε₂ of the transitions between bands has local peaks of 11 at 2.7 eV and 6.7 at 5.5 eV. It is already over 1 at 0.3 eV, the lowest energy that is looked at, so no onset is given. But it falls under 1 higher up. Counting only energies below 5 eV, it stays there longest from 1.34 eV, and that stretch ends at 1.83 eV. A clear window, in which it stays under 1 just above the plasmon, is looked for only where the plasmon lies under 5 eV.", "Between 0.5 and 5 eV, a small sphere of it in water absorbs with its most prominent peak at 1.96 eV, where its cross-section for each volume is 55 μm² per μm³ and ε is −4.5 + 3.6i. By 5 eV that cross-section has risen further, to 76. The sphere's plasmon needs ε₁ near −3.5 and a small ε₂."]}, "run_times": {"this_property": ["r²SCAN single point with independent-particle optics (4 atoms, 1,024 k-points, 58 bands, k·p interpolation between the k-points): 28 s on 4 vCPUs (AMD EPYC)."]}}